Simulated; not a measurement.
{"formula": "ZnC6H2O4N2·2H2O", "space_group": "P-1", "property": "point defect", "of": {"defect": "Zn vacancy"}, "method": {"name": "r²SCAN+rVV10 supercell at one k-point, searched from several starting structures in PBEsol, corrected for its size, and set against HSE06's band edges", "program": "VASP 6.6.1, with our DFT code for the band edges and the permittivity, and pydefect 0.10.1 for the correction"}, "notes": ["Charges from +2 to −2 were calculated, in a supercell of 84 atoms whose images lie 9.5 Å apart. There, at one mean-value k-point, away from Γ, VASP relaxed 18 defect structures with PBEsol, and then, with r²SCAN+rVV10, the best at each charge that the defect held. A relaxation stops, often at its first step in the second functional, once it is predicted to gain under 4 meV more in the first or 8 meV in the second, and that gain is counted. One that runs out of steps may have up to 50 meV left. The size correction (after Kumagai and Oba) uses a static permittivity of 3.8 to 5.8 by axis.", "Two or more of the vacancy's holes can bond the anions around it in many ways, and the search began from few of those. In our tests on cations' vacancies a wider one lowered some states by over 1 eV, and changed the stable charges of 25 of 38, mostly by adding a positive one low in the gap. So at the charges that hold that many holes the energy may be too high, and a stable charge or a level may be missing or wrong.", "The remaining notes are on the crystal's structure and ground state.", "The gap in r²SCAN+rVV10 is typically 20 to 30% too narrow, by our tests."], "caution": "Some of these results are doubtful; see the notes after them.", "structure": {"cell": {"a": 4.973, "b": 6.392, "c": 7.007, "alpha": 100.38, "beta": 102.99, "gamma": 112.57}, "sites": [["Zn", "1a", 0, 0, 0], ["C", "2i", 0.0938, 0.8758, 0.3796], ["C", "2i", 0.1058, 0.8575, 0.576], ["C", "2i", 0.2151, 0.7454, 0.247], ["O", "2i", 0.1916, 0.7724, 0.0697], ["O", "2i", 0.3351, 0.6288, 0.3233], ["O", "2i", 0.4365, 0.287, 0.1323], ["N", "2i", 0.0132, 0.9832, 0.695], ["H", "2i", 0.1978, 0.7459, 0.6371], ["H", "2i", 0.4274, 0.436, 0.1912], ["H", "2i", 0.4182, 0.6934, 0.9452]], "relaxed_in": "r²SCAN+rVV10", "starting_structure": "a measured one from the Crystallography Open Database"}, "values": {"host_band_gap_eV": 3.6, "stable_charges": [2, -2], "further_charges_may_be_stable": true, "transition_levels": [{"charges": "+2/-2", "above_valence_band_eV": 2.0, "below_conduction_band_eV": 1.6}], "formation_energy_with_fermi_level_at_valence_band_top_eV": {"+2": 1.29, "-1": 8.19, "-2": 9.29}, "formation_energy_with_fermi_level_in_mid_gap_eV": 4.89, "growth_for_these_energies": {"chemical_potentials_from_elements_at_0_K_eV": {"Zn": -1.43}, "in_equilibrium_with": ["the phases into which the crystal would decompose, in its place", "elemental C", "solid ZnCO₃ from the Materials Project", "solid C₃H₃O₃N₃ from the Materials Project", "solid NH₄CH₂O₂N from the Materials Project", "solid NH₄HCO₃ from the Materials Project"]}}, "ground_state": {"method": "r²SCAN+rVV10", "program": "our DFT code", "energy_above_hull_meV_per_atom": 150, "magnetic_order": "none"}, "notes_on_the_results": {"notes": ["Aligned by the mean electrostatic potential, HSE06's valence-band top lies 0.90 eV below r²SCAN+rVV10's, and its conduction-band bottom 0.45 eV above r²SCAN+rVV10's, whose gap is 2.25 eV with the supercell's settings. Unless it is said below, a deep level stays put while those edges move, so its depth changes by that edge's shift.", "The level (+2/−2) takes more than one electron at once (negative U), and there the charge +1 lies 0.55 eV higher, 0 lies 1.62 eV higher and −1 lies 0.90 eV higher.", "At a charge of +2, one H atom nearby moves 2.5 Å, into the empty site, and then has 1 O at 1.03 Å, while one other H atom moves 2.5 Å, and 12 atoms have between them formed 4 H–O bonds of 1.00 to 1.03 Å and 2 N–O bonds of 1.31 Å. At a charge of −2, one O atom nearby moves 1.0 Å away from the site, and then has 2 H at 0.98 Å, while one other O atom moves 1.0 Å away from the site.", "By these energies the crystal can't form from H₂, N₂ and O₂ at 1000 K and 1 bar (−0.71 eV for H, −1.03 eV for N and −1.10 eV for O), so, of the growths that its competing phases allow, the one that needs the least of those gases is taken, whether or not it is the best. These energies put the crystal 149 meV per atom above its competing phases of other formulas, so it is taken as level with them, which narrows the chemical potentials' range or fixes them.", "These numbers aren't settled, and are only for information. With the Fermi level at the valence-band top, the formation energy came out at 3.84 eV at a charge of +1.", "With the Fermi level at the valence-band top, the formation energy is 6.90 eV at a charge of 0. By these runs that charge is never stable.", "No growth is in equilibrium with so unstable a crystal. Its own atoms' chemical potentials are on average 0.15 eV higher than those that are used, and one element's may be many times that, which would shift the formation energies, but not the levels.", "The size correction reaches 1.9 eV, so the energy at a charge of −2 is less sure. Only the nearest neighbours are listed, so longer bonds may be left out. HSE06 often makes so wide a gap too narrow, by a few tenths of an eV or, in the widest, by over 2 eV, so levels may lie further from one edge or both than is given, and one just inside the true gap may be missed. The edges' error also passes into the formation energies of charged states, and of those with a shallow or localised carrier.", "The remaining notes are on the crystal's structure and ground state.", "Its volume ends 6% smaller than in the measured structure from which it began. The calculation leaves out thermal and zero-point expansion."], "on_the_method": {"known_error": "This sort of defect wasn't checked systematically, but donors' levels deeper than 0.1 eV were 0.4 eV from measured ones on average, and anion vacancies' 0.6 eV; formation energies were 0.5 eV off for Schottky and Frenkel pairs, nearly all in halides, and a like calculation of neutral oxygen vacancies was 0.8 eV off."}}, "run_times": {"this_property": ["Our DFT code, r²SCAN single point (21 atoms, 60 k-points): 9 s on 4 vCPUs (AMD EPYC).", "Our DFT code, r²SCAN single point (21 atoms, 240 k-points): 13 s on 16 vCPUs (AMD EPYC).", "Our DFT code, r²SCAN single point with band energies, 3 runs (21 atoms, 60 k-points): from 6 s (bands at 30 k-points) to 10 s (bands at 212 k-points) on 16 vCPUs (AMD EPYC), summing to 23 s.", "Our DFT code, HSE06 single point with band energies (21 atoms, 60 k-points, bands at 3 k-points): 54 s on 16 vCPUs (AMD EPYC).", "Our DFT code, r²SCAN single point with band energies (21 atoms, 108 k-points, bands at 4 k-points): 5 s on 16 vCPUs (AMD EPYC).", "Our DFT code, r²SCAN DFPT Γ-point phonons, permittivity and Born charges with their ground state (21 atoms, 96 k-points, further k-points of its own for the field's response): 80 s on 16 vCPUs (Intel Xeon).", "pydefect, finite-size charge corrections, 18 runs: 1 to 3 s each on 4 vCPUs (AMD EPYC), summing to 47 s.", "Its runs, timed or not, include those on the perfect crystal, and any on an element, but not those behind its hull of competing phases."]}}